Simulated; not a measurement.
{"material": "amorphous La₇₆Ba₁₈Hf₆ oxide", "nominal_atomic_percent": {"Ba": 7.38, "Hf": 2.46, "La": 31.15, "O": 59.02}, "how_its_cells_were_made": "The learned potential PET-MAD-S 1.6 cooled 6 melts of about 100 atoms (starting temperature 3800 to 4000 K) at 84 to 87 K/ps, with its pressure corrected to DFT's, to 45% of their starting temperature, and then to 300 K in a few ps. VASP, in r²SCAN+rVV10 without spin, then relaxed each glass's atoms and volume at 0 K. Springs kept the hot anions from pairing. So fast a quench leaves more disorder than a real glass has, and the composition may really crystallise or unmix.", "cell": "Number 1 of 6. One cell's values scatter about the glass's.", "atoms_in_the_cell": {"Ba": 8, "Hf": 2, "La": 32, "O": 60}, "structure": {"method": "A learned potential's quench, last relaxed in r²SCAN+rVV10 by our DFT code.", "cubic_cell_side_angstrom": 12.315, "positions_angstrom": {"Ba": [[0.57, 0.91, 5.16], [6.84, 1.84, 4.8], [6.55, 11.61, 2.34], [7.17, 2.47, 9.01], [7.97, 11.77, 11.37], [3.54, 1.68, 11.25], [7.18, 5.4, 7.0], [0.52, 4.97, 7.0]], "Hf": [[0.72, 2.03, 1.18], [3.59, 7.85, 3.92]], "La": [[4.17, 8.2, 7.46], [10.03, 3.3, 5.78], [6.65, 7.47, 10.2], [9.64, 11.59, 5.73], [3.85, 1.66, 7.48], [7.73, 4.34, 12.14], [7.13, 8.74, 4.93], [9.86, 6.05, 2.47], [9.68, 1.79, 1.77], [3.41, 2.38, 3.19], [10.16, 9.66, 8.58], [10.29, 7.18, 5.79], [0.97, 8.07, 0.83], [3.91, 4.93, 5.77], [1.28, 10.93, 8.18], [3.89, 4.88, 9.33], [0.96, 7.54, 9.5], [12.19, 4.98, 11.97], [6.43, 11.24, 8.02], [3.9, 5.6, 0.44], [6.52, 5.53, 3.16], [9.94, 10.09, 2.58], [4.0, 9.88, 10.88], [10.03, 5.84, 9.36], [0.35, 2.32, 9.37], [6.08, 8.41, 1.22], [9.66, 8.3, 11.93], [2.96, 11.07, 1.89], [4.08, 11.18, 5.17], [0.59, 9.63, 4.63], [0.84, 4.8, 3.25], [12.11, 11.16, 11.57]], "O": [[8.4, 2.09, 12.09], [1.06, 0.15, 9.9], [1.98, 11.4, 3.94], [7.95, 2.96, 6.7], [11.72, 10.69, 6.79], [5.26, 3.87, 4.08], [9.64, 5.7, 12.31], [4.94, 10.72, 0.55], [7.41, 9.11, 11.82], [2.4, 6.19, 4.49], [5.62, 9.36, 9.24], [11.71, 0.63, 0.91], [2.52, 2.93, 8.99], [11.12, 8.26, 3.88], [4.99, 9.45, 3.42], [8.09, 10.73, 4.19], [8.94, 9.02, 6.4], [6.43, 6.01, 0.78], [1.95, 6.33, 11.56], [4.67, 0.45, 3.4], [11.43, 9.42, 0.83], [12.17, 6.23, 1.74], [2.68, 9.19, 8.96], [7.83, 4.94, 9.78], [2.78, 2.96, 5.49], [5.4, 6.52, 8.49], [5.05, 3.73, 7.65], [1.94, 10.1, 12.25], [5.56, 0.4, 6.41], [12.29, 9.7, 9.63], [2.52, 1.0, 1.22], [8.87, 11.92, 1.42], [5.64, 9.77, 6.39], [5.12, 6.97, 5.18], [2.58, 4.1, 1.69], [1.02, 2.37, 3.21], [8.92, 7.87, 9.61], [11.16, 5.09, 4.51], [2.58, 6.18, 7.87], [9.46, 1.46, 4.4], [4.47, 6.83, 2.4], [11.61, 7.2, 11.07], [5.22, 0.55, 9.38], [8.69, 11.65, 8.05], [2.85, 9.01, 5.54], [11.54, 3.45, 1.48], [4.68, 7.83, 11.66], [0.99, 2.79, 11.65], [9.98, 10.51, 10.84], [2.56, 12.22, 6.7], [8.46, 8.11, 2.09], [11.57, 7.35, 7.84], [8.29, 4.15, 2.33], [4.86, 3.97, 11.3], [11.81, 2.49, 7.09], [9.77, 5.26, 7.13], [11.24, 11.2, 4.08], [2.12, 8.75, 2.77], [12.06, 4.62, 9.55], [8.18, 6.47, 4.64]]}}, "density": {"method": "The volume that VASP's r²SCAN+rVV10 gave after the learned potential's quench.", "known_error": "It was 4% from the measured density (root mean square) in 45 oxide glasses and dense films.", "g_per_cm3": 6.1}, "thermal_conductivity": {"method": "Calculated by the harmonic theory of Allen and Feldman, in r²SCAN+rVV10 without spin, by our plane-wave PAW DFT code. That relaxed the cell's atoms again at its volume, to 0.003 eV/Å, and found its force constants by perturbation theory, at 500 eV and Γ. They were interpolated to 4×4×4 wavevectors, with the long-ranged forces of the Born charges. A mode's diffusivity sums its couplings to the others by the heat flux, and we gave that sum's delta function a Gaussian's standard deviation of 0.72 meV, which is four spacings of the lower half of the modes. The modes have Bose–Einstein statistics, and the structure is frozen at every temperature. Anharmonicity, the long free paths of sound waves, any electrons' heat and a film's interfaces are left out.", "known_error": "It usually reads low, and it failed its check on films. For about 55 bulk oxide glasses at room temperature, it gave a median 0.8 of the measured value, and 0.65 to 1.1 for eight in ten. About a quarter of those were measured as diffusivities, which we multiplied by our own heat capacities. For 19 oxide and nitride films the median was 0.8 too, but that range was 0.5 to 1.6, and it predicted the changes between one laboratory's films no better than assuming none. In–Zn and In–Ga–Zn oxides read 0.45 to 0.75, and no oxide of Hf or Zr could be checked. Other temperatures are nearly unchecked, and the cold values can be much lower still, as Si₃N₄'s was at 100 K.", "cautions": ["Some of these results are doubtful; see the notes after them."], "at_300_k_w_per_m_k": 0.651, "along_x_y_and_z_at_300_k_w_per_m_k": [0.622, 0.634, 0.697], "by_temperature_w_per_m_k": {"100 K": 0.411, "150 K": 0.521, "200 K": 0.586, "250 K": 0.626, "300 K": 0.651, "400 K": 0.68, "500 K": 0.694, "600 K": 0.703}, "notes_on_the_results": {"cautions": ["In this cell, the Bragg reflections are near or over our limit for a glass, so there may be some crystalline order."]}}, "dielectric_response": {"method": "Perturbation theory in r²SCAN+rVV10 by our DFT code, on a shifted 2×2×2 mesh, with the ions' part from the harmonic modes at Γ. One soft mode can dominate that part in a cell.", "known_error": "These weren't themselves checked against measurements. In 356 oxide cells both constants were a median 2% above those of a method in VASP, whose static constant erred by about 25% against measured oxides. That one was 1.6 to 1.8 times too high for five of nine films with much La or Zr, and only 0.4 to 0.6 of the four highest measured constants, those of Nb₂O₅, SrTa₂O₆, LaLuO₃ and a bismuth borate.", "electronic_dielectric_constant": 4.12, "static_dielectric_constant": 23.3, "mean_born_charges_e": {"Ba": 2.71, "Hf": 4.67, "La": 3.98, "O": -2.64}}, "run_times": ["r²SCAN+rVV10 relaxation, perturbation theory with a field and Allen–Feldman sums in our DFT code (102 atoms): 887 s on 16 vCPUs (AMD EPYC)."]}